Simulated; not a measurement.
{"formula": "Tm", "space_group": "P6_3/mmc", "property": "relaxed structure and ground state", "method": {"name": "PBE", "program": "our DFT code", "in_general": "The crystal is relaxed with density functional theory in our DFT code, a plane-wave PAW code, using PBE, a GGA functional, with spin. DFT starts from a learned potential's guess (PET-MAD or PET-OMat) where that lies near the starting structure, and from the starting structure too where the guess goes far. A few collinear magnetic orders are tried wherever a moment survives, and the relaxation keeps the starting symmetry unless such an order lowers it. All this is at 0 K, for perfectly ordered crystals, without zero-point energy, spin–orbit coupling, a Hubbard U or long-range dispersion forces.", "caveats": ["Holding 4f in the core can leave false steps in formation energy against La and Lu, which keep it in the valence. We haven't measured them in PBE. A frozen 4f shell overstates the lanthanides' contraction. In our r²SCAN tests against measured cells, insulators' volumes were typically 2% too large with Pr or Nd and 1 to 2% too small with Dy to Tm, against 0.5% too large with Y, La or Lu.", "Our PAW files hold the 4f electrons of Tm in the core, as those of a trivalent ion, so its 4f moments and levels are left out unless a method treats that shell by name."]}, "notes": ["Tm is calculated as trivalent, with its 4f electrons held in the core, so their moment and levels are left out. Its PAW file is pslibrary's, regenerated by Quantum ESPRESSO 7.5's atomic code with an added f projector that was set by agreement with VASP.", "Holding 4f in the core can leave false steps in formation energy against La and Lu, which keep it in the valence. We haven't measured them in PBE. A frozen 4f shell overstates the lanthanides' contraction. In our r²SCAN tests against measured cells, insulators' volumes were typically 2% too large with Pr or Nd and 1 to 2% too small with Dy to Tm, against 0.5% too large with Y, La or Lu."], "structure": {"cell": {"a": 3.561, "c": 5.528}, "sites": [["Tm", "2c", "1/3", "2/3", 0.25]], "relaxed_in": "PBE", "starting_structure": "a measured one from the Crystallography Open Database", "before_relaxation": {"space_group": "P6_3/mmc", "cell": {"a": 3.543, "c": 5.571}, "sites": [["Tm", "2c", "1/3", "2/3", 0.25]]}}, "values": {"volume_Å3_per_atom": 30.35, "density_g_per_cm3": 9.24, "formation_energy_eV_per_atom": 0.0, "band_gap_eV": 0.0, "magnetic_order_without_4f_moments": "none"}, "measured": ["Measured at an unlisted temperature: a = 3.543 Å and c = 5.571 Å (Harris and Raynor, Journal of the Less-Common Metals 17, 336, 1969; COD 1540058). The relaxed volume is 0.2% larger."], "notes_on_the_results": {"notes": ["Relaxed Tm: space group P6_3/mmc, 2 atoms in the primitive cell, 30.35 Å³ per atom, 9.24 g/cm³", "Neighbours: Tm has 12 Tm (6 at 3.44 and 6 at 3.56 Å) [anticuboctahedron].", "Formation energy: 0.000 eV per atom, from hcp Tm (space group P6_3/mmc).", "Magnetism: no moments. No lower state came from starting with parallel or opposed spins. Tm's 4f moment is left out, since its 4f electrons are held in the core.", "Band gap (PBE): none, so it is a metal. The density of states at the Fermi level, averaged over about 0.1 eV, is 1.71 per eV per atom."]}, "run_times": {"this_calculation": ["Our DFT code, PBE single point, 6 runs: from 2 s (2 atoms, 196 k-points, spin-polarised) to 17 s (4 atoms, 576 k-points, spin-polarised, light settings) on 4 vCPUs (AMD EPYC), summing to 47 s.", "Our DFT code, PBE relaxation, 2 runs (2 atoms): 10 s (4,332 k-points, 3 steps) and 11 s (1,764 k-points, 6 steps) on 4 vCPUs (AMD EPYC).", "Our DFT code, PBE single point with band energies (2 atoms, 847 k-points, bands at 259 k-points): 3 s on 4 vCPUs (AMD EPYC).", "Together these used 4.7 vCPU-minutes."]}}